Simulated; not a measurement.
{"formula": "Rb3K4AgF8", "space_group": "C2/m", "property": "electric field gradients and quadrupole couplings", "method": {"name": "r²SCAN", "program": "dft", "known_error": "In our tests on 74 crystals, 83 quadrupole couplings of various elements lay typically 10% from the measured ones, and within 25% four times in five, though small ones can be far off."}, "notes": ["The gradients are for atoms at rest. Vzz is the tensor's principal value of largest size. A coupling is the size of eQVzz/h, for the isotope's tabulated quadrupole moment Q (Stone, IAEA, INDC(NDS)-0833, 2021). A site's number counts its element's sites in the structure's order.", "The remaining notes are on the crystal's structure and ground state.", "r²SCAN puts Cu's and Ag's filled d levels too high, so such a compound's gap is typically 1 to 2 eV too narrow, and can close."], "structure": {"cell": {"a": 13.185, "b": 7.591, "c": 7.594, "beta": 124.75}, "sites": [["Rb", "2a", 0, 0, 0], ["Rb", "4e", 0.25, 0.25, 0], ["K", "2c", 0, 0, 0.5], ["K", "2d", 0, 0.5, 0.5], ["K", "4f", 0.25, 0.25, 0.5], ["Ag", "2b", 0, 0.5, 0], ["F", "4i", 0.2444, 0, 0.7339], ["F", "4i", 0.2554, 0, 0.2663], ["F", "8j", 0.005, 0.2673, 0.2479]], "relaxed_in": "r²SCAN", "starting_structure": "a calculated one from the Alexandria database"}, "values": {"sites": {"Rb1": {"Vzz_1e21_V_per_m2": 3.6, "asymmetry": 0.65, "isotope": "87Rb", "quadrupole_coupling_size_MHz": 11.6, "highest_NQR_line_MHz": 6.22}, "Rb2": {"Vzz_1e21_V_per_m2": 2.68, "asymmetry": 0.23, "isotope": "87Rb", "quadrupole_coupling_size_MHz": 8.64, "highest_NQR_line_MHz": 4.36}, "K1": {"Vzz_1e21_V_per_m2": -1.9, "asymmetry": 0.42, "Vzz_axis": "towards a neighbouring F", "isotope": "39K", "quadrupole_coupling_size_MHz": 2.77, "highest_NQR_line_MHz": 1.43}, "K2": {"Vzz_1e21_V_per_m2": -1.43, "asymmetry": 0.56, "Vzz_axis": "at 46° to its shortest bond (to F)", "isotope": "39K", "quadrupole_coupling_size_MHz": 2.08, "highest_NQR_line_MHz": 1.09}, "K3": {"Vzz_1e21_V_per_m2": -1.08, "asymmetry": 0.54, "Vzz_axis": "at 48° to its shortest bond (to F)", "isotope": "39K", "quadrupole_coupling_size_MHz": 1.57, "highest_NQR_line_MHz": 0.824}, "Ag": {"Vzz_1e21_V_per_m2": 4.67, "asymmetry": 0.36}, "F1": {"Vzz_1e21_V_per_m2": 2.7, "asymmetry": 0.01}, "F2": {"Vzz_1e21_V_per_m2": 0.198, "asymmetry": 0.5}, "F3": {"Vzz_1e21_V_per_m2": 4.13, "asymmetry": 0.05}}}, "ground_state": {"method": "r²SCAN", "program": "dft", "energy_above_hull_meV_per_atom": 32, "magnetic_order": "none"}, "run_times": {"this_property": ["r²SCAN single point with electric field gradients (16 atoms, 5×5×5 k-mesh): 6 s on 16 vCPUs (Intel Xeon)."]}}